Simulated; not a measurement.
{"formula": "IrAl3", "space_group": "Cmcm", "property": "relaxed structure and formation energy", "method": {"name": "r²SCAN", "program": "our DFT code", "known_error": "On alloys and other crystals with few anions or none in our tests, it missed measured formation enthalpies by 0.05 eV per atom and volumes by 1.5% on average. Its competing phases and elements may have used any of our builds. Put on one zero, their energies agreed within 0.13 meV per atom in nine of ten, but about one magnetic run in fifty ended in another state."}, "notes": ["A learned potential took the relaxation's first steps, and DFT finished it. No distortion of lower symmetry was looked for, except any that an order of spins or orbitals brings, so the crystal may be unstable against one.", "The values with spin–orbit coupling rest on a further run, with no atom moved. All the others leave it out. In our tests on six compounds, our DFT code and VASP differed by 0.01 eV per atom on average in the coupling's effect on the formation energy.", "The hull is built from a list of measured and predicted phases of these elements, in the same method. Most of those were relaxed by a learned potential and then loosely by DFT, which in a few left the potential's cell as it was.", "In our tests the cohesive energies of 22 transition metals missed by 0.4 eV per atom on average, and a compound carries its elements' errors in proportion.", "The states at the Fermi level are averaged over about 0.1 eV.", "A label such as Al1 counts that element's sites, in the structure's order.", "The formation energy is relative to fcc Ir and fcc Al."], "structure": {"cell": {"a": 2.99, "b": 9.481, "c": 8.42}, "sites": [["Ir", "4c", 0, 0.2398, 0.25], ["Al", "4c", 0, 0.9621, 0.25], ["Al", "8f", 0, 0.3654, 0.5323]], "relaxed_in": "r²SCAN", "before_relaxation": {"source": "a calculated one from the Alexandria database", "space_group": "Cmcm", "cell": {"a": 3.022, "b": 9.509, "c": 8.508}, "sites": [["Ir", "4c", 0, 0.2385, 0.25], ["Al", "4c", 0, 0.9612, 0.25], ["Al", "8f", 0, 0.3656, 0.5321]]}}, "values": {"formation_energy_eV_per_atom": -0.673, "energy_above_hull_meV_per_atom": 69, "cohesive_energy_eV_per_atom": 5.15, "band_gap_eV": 0.0, "states_at_fermi_level_per_eV_per_atom": 0.19, "unenhanced_sommerfeld_coefficient_mJ_per_K2_per_mol_of_atoms": 0.46, "density_g_per_cm3": 7.6, "volume_Å3_per_atom": 14.92, "magnetic_order": "none", "formation_energy_with_spin_orbit_eV_per_atom": -0.66, "band_gap_with_spin_orbit_eV": 0.0, "states_at_fermi_level_with_spin_orbit_per_eV_per_atom": 0.2, "dimensions_of_bonding": 3, "is_polar": false, "nearest_neighbours_Å": {"Ir–Al": 2.57}, "neighbours": {"Ir": "9 Al at 2.57 to 2.66 Å and 2 Ir at 2.99 Å", "Al1": "3 Ir (2 at 2.58 and 1 at 2.63 Å) and 10 Al (4 at 2.88, 4 at 2.95 and 2 at 2.99 Å)", "Al2": "3 Ir (2 at 2.57 and 1 at 2.66 Å) and 9 Al at 2.61 to 2.99 Å [anticuboctahedron]"}, "lowest_mixture_of_other_formulas": [{"formula": "Ir8Al21", "space_group": "I4_1/a", "share_of_atoms": 0.725, "formation_energy_eV_per_atom": -0.795, "structure_is_by_analogy": true}, {"formula": "Ir2Al9", "space_group": "P2_1/c", "share_of_atoms": 0.275, "formation_energy_eV_per_atom": -0.549, "structure_is_from": "the Materials Project"}], "energy_above_that_mixture_meV_per_atom": 54}, "notes_on_the_results": {"notes": ["The crystal lies 69 meV per atom above another structure of this formula, one from the Materials Project in space group P6_3/mmc. That structure has a formation energy of −0.742 eV per atom and 15.3 Å³ per atom, and is listed with 8 atoms in its primitive cell. On its own mesh of k-points, that structure's gap is zero in r²SCAN. The Materials Project or the COD lists a sample in that space group.", "No moments survive from a start with parallel spins.", "Its electrons could fill whole bands, but these overlap the next by at least 0.70 eV."]}, "run_times": {"relaxation_and_ground_state": ["The learned potential PET-MAD, first guess at the structure, which DFT may not use (8 atoms): 16 s on 4 vCPUs (AMD EPYC).", "Our DFT code, r²SCAN single point, 4 runs (8 atoms): from 7 s (80 k-points, spin-polarised) to 14 s (288 k-points, spin-polarised, light settings) on 4 vCPUs (Intel Xeon), summing to 44 s.", "Our DFT code, r²SCAN relaxation, 2 runs (8 atoms): 7 s (800 k-points, 5 steps) and 9 s (288 k-points, 6 steps) on 16 vCPUs (Intel Xeon).", "Our DFT code, r²SCAN single point with band energies (8 atoms, 432 k-points, bands at 318 k-points): 6 s on 16 vCPUs (Intel Xeon).", "Our DFT code, r²SCAN single point with density of states (8 atoms, 192 k-points, 1,536-point k-mesh for the density of states): 4 s on 16 vCPUs (AMD EPYC).", "Our DFT code, r²SCAN+SOC single point with density of states (8 atoms, 192 k-points, 1,536-point k-mesh for the density of states): 12 s on 16 vCPUs (AMD EPYC).", "Together these used 14 vCPU-minutes."]}}